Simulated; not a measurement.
{"material": "amorphous Si₈₂B₁₁Al₇ oxide", "family": "silicate glasses and oxynitrides", "design": {"base": "Si", "second": "B", "second_percent": 11, "third": "Al", "third_percent": 7, "fourth": null, "fourth_percent": 0, "nitrogen": 0}, "nominal_atomic_percent": {"Al": 2.41, "B": 3.78, "O": 65.64, "Si": 28.18}, "method": "One cell of this glass, which learned potentials quenched from the melt and DFT then relaxed. One cell's values scatter about the glass's. Springs kept the hot anions from pairing. So fast a quench leaves more disorder than a real glass has, and the composition may really crystallise or unmix. VASP then calculated the cells in r²SCAN+rVV10 at one k-point, without spin. A cell counts as relaxed if no force is over 0.15 eV/Å. A learned potential proposes how the ions follow a strain or a field, and directions in which it slides are pinned. That can leave one cell's modulus a fifth too high. The moduli are Voigt's averages, an upper bound. Neighbours are counted within 1.32 times the cation's usual distance to its three nearest anions, and their means are over the cations. The mean bond length averages each kind of bond's median. The formation energy is from the elements' crystals and molecules, whose runs had their own cutoff and k-meshes, with no correction. The electrons' responses are plain r²SCAN's. The spectrum is of independent electrons on a finer mesh, with the empty bands raised by HSE06's shift. Tauc's line is fitted where α is 30,000 to 200,000 per cm, and no gap is given where it ends well below the cells' lowest transitions. The index is at 633 nm, from ε∞ in a finite field, with that spectrum's dispersion.", "check_against_measurements": {"summary": "Against measurements on dense films and bulk glasses of oxides and oxynitrides, this method's mean error, and its root-mean-square error in a change, were: density 1% low and 5% (45 cases); Young's modulus 18% low and 21% (29 cases); index 1% high and 3% (34 cases); dielectric constant κ 3% low and 37% (76 cases); Tauc gap 13% low and 23% (31 cases, and 1 with no value). Over amorphous materials of all sorts, they were 1% high and 2% for 50 bond lengths, and 1% high and 13% for 53 coordination numbers. No formation energy or thermal conductivity was compared.", "properties": {"density": {"bar": "met", "least_change_taken_as_resolved": "12%"}, "Young's modulus": {"bar": "missed, with an error in a change of 21% (23% among films), against a bar of 11% and 64% for predicting no change", "least_change_taken_as_resolved": "26%"}, "refractive index": {"bar": "missed, with an error in a change of 4.1% among films, against a bar of 3.5% and 19% for predicting no change", "least_change_taken_as_resolved": "7%"}, "dielectric constant κ": {"bar": "missed, with an error in a change of 37% (45% among films), against a bar of 15% and 90% for predicting no change", "least_change_taken_as_resolved": "57%"}, "Tauc gap": {"bar": "missed, with an error in a change of 23%, against a bar of 9% and 39% for predicting no change", "least_change_taken_as_resolved": "26%"}, "mean bond length": {"bar": "missed, with an error in a change of 2.7% among films, against a bar of 2% and 22% for predicting no change", "least_change_taken_as_resolved": "4%"}, "mean coordination number": {"bar": "missed, with an error in a change of 13% (15% among films), against a bar of 10% and 69% for predicting no change", "least_change_taken_as_resolved": "17%"}}}, "atoms_in_the_cell": {"Al": 2, "B": 4, "O": 65, "Si": 28}, "density_g_per_cm3": 2.123, "youngs_modulus_gpa": 48.445, "mean_coordination": 3.882, "mean_bond_length_angstrom": 1.602, "formation_energy_ev_per_atom": -2.941, "static_dielectric_constant": 3.728, "refractive_index": 1.452, "tauc_gap_ev": 7.791, "bulk_modulus_gpa": 31.431, "shear_modulus_gpa": 19.485, "electronic_dielectric_constant": 2.087, "hse06_gap_between_levels_at_gamma_ev": 6.214, "failures": [], "structure_from_the_learned_potential": {"cubic_cell_side_angstrom": 11.491, "positions_angstrom": {"Al": [[4.818, 8.445, 6.364], [5.802, 0.779, 5.339]], "B": [[5.173, 8.026, 3.51], [11.454, 8.575, 7.723], [5.501, 4.509, 3.081], [11.15, 2.358, 1.206]], "O": [[4.302, 11.4, 5.101], [2.338, 8.186, 0.94], [2.503, 1.156, 10.258], [6.496, 8.73, 6.406], [6.688, 11.422, 6.531], [2.129, 6.759, 3.312], [9.54, 6.992, 10.893], [0.035, 8.74, 11.224], [4.676, 3.88, 2.178], [10.873, 8.001, 8.834], [0.709, 2.178, 0.358], [5.01, 6.374, 8.96], [4.504, 8.832, 4.464], [7.998, 9.903, 8.181], [5.321, 4.622, 7.025], [3.875, 9.421, 7.404], [2.42, 2.283, 7.902], [9.992, 2.616, 7.614], [9.812, 4.692, 6.005], [9.932, 2.688, 0.686], [5.43, 0.735, 0.615], [6.535, 0.958, 3.763], [11.208, 5.791, 4.131], [2.648, 8.895, 9.742], [3.016, 5.643, 1.135], [5.305, 4.43, 4.4], [0.711, 4.022, 6.95], [3.924, 10.188, 0.084], [3.163, 3.701, 5.808], [9.162, 1.281, 3.642], [4.465, 7.509, 2.456], [1.31, 8.68, 7.586], [6.484, 7.754, 3.632], [2.926, 4.969, 8.051], [0.346, 8.313, 4.305], [0.064, 7.246, 1.914], [11.023, 2.481, 5.176], [9.608, 3.887, 3.514], [0.233, 1.232, 8.949], [8.356, 4.708, 0.271], [7.836, 0.312, 1.515], [2.12, 11.094, 8.245], [7.183, 11.112, 10.486], [8.16, 6.99, 1.632], [9.306, 9.609, 10.347], [6.466, 5.343, 2.579], [4.526, 7.611, 11.175], [11.094, 10.704, 4.611], [9.221, 0.558, 9.204], [7.655, 2.809, 2.125], [6.957, 6.717, 10.754], [5.066, 4.988, 11.227], [3.108, 3.248, 0.174], [10.432, 0.122, 6.921], [7.517, 2.186, 11.159], [8.669, 10.053, 5.589], [2.891, 0.853, 1.295], [5.451, 2.304, 5.973], [10.662, 9.015, 6.727], [11.38, 2.203, 2.547], [8.547, 6.213, 4.132], [0.539, 9.83, 2.168], [4.351, 10.575, 2.553], [2.206, 10.182, 4.113], [4.145, 6.873, 6.521]], "Si": [[8.407, 10.679, 9.513], [2.278, 1.869, 0.184], [8.258, 6.321, 0.142], [0.625, 8.566, 1.174], [4.325, 5.739, 7.63], [7.0, 0.711, 0.17], [4.015, 4.389, 0.798], [4.815, 3.707, 5.779], [3.804, 10.365, 4.061], [3.43, 8.766, 11.106], [10.294, 2.419, 3.737], [0.523, 6.966, 3.469], [7.427, 6.559, 3.014], [8.366, 3.142, 0.693], [2.292, 3.735, 7.18], [9.737, 5.178, 4.465], [10.316, 1.126, 8.174], [7.746, 1.308, 2.828], [5.403, 6.396, 10.499], [10.248, 8.315, 10.277], [0.675, 9.823, 3.82], [7.405, 10.02, 6.656], [3.031, 6.96, 2.007], [1.829, 1.08, 8.796], [4.182, 11.375, 1.16], [10.77, 3.451, 6.47], [2.531, 9.536, 8.214], [10.199, 10.355, 5.946]]}}, "structure_relaxed_by_dft": {"cubic_cell_side_angstrom": 11.459, "positions_angstrom": {"Al": [[4.857, 8.373, 6.341], [5.701, 0.75, 5.265]], "B": [[5.206, 8.098, 3.505], [11.457, 8.579, 7.672], [5.538, 4.535, 3.078], [11.083, 2.349, 1.233]], "O": [[4.109, 0.062, 5.012], [2.327, 8.163, 0.932], [2.492, 1.161, 10.268], [6.555, 8.533, 6.423], [6.454, 11.193, 6.406], [2.105, 6.812, 3.337], [9.541, 6.943, 10.816], [0.043, 8.723, 11.165], [4.726, 3.876, 2.183], [10.907, 7.971, 8.779], [0.688, 2.183, 0.4], [5.004, 6.392, 8.929], [4.57, 8.894, 4.501], [7.962, 9.932, 8.115], [5.359, 4.598, 7.035], [3.93, 9.362, 7.378], [2.43, 2.262, 7.897], [10.024, 2.666, 7.679], [9.809, 4.729, 6.029], [9.868, 2.663, 0.701], [5.402, 0.71, 0.632], [6.455, 0.842, 3.695], [11.186, 5.7, 4.066], [2.647, 8.82, 9.688], [3.049, 5.648, 1.208], [5.35, 4.475, 4.403], [0.765, 4.01, 6.885], [3.864, 10.171, 0.068], [3.241, 3.635, 5.802], [9.075, 1.256, 3.673], [4.442, 7.584, 2.493], [1.345, 8.683, 7.493], [6.519, 7.828, 3.575], [2.954, 4.936, 8.029], [0.185, 8.266, 4.263], [0.064, 7.19, 1.87], [10.935, 2.475, 5.2], [9.482, 3.863, 3.561], [0.254, 1.146, 8.923], [8.319, 4.693, 0.288], [7.828, 0.287, 1.487], [2.201, 11.053, 8.239], [7.144, 11.057, 10.443], [8.21, 7.0, 1.616], [9.28, 9.555, 10.264], [6.477, 5.396, 2.568], [4.523, 7.596, 11.168], [11.057, 10.709, 4.592], [9.196, 0.568, 9.206], [7.584, 2.77, 2.128], [6.949, 6.712, 10.734], [5.04, 4.977, 11.183], [3.086, 3.254, 0.227], [10.324, 0.193, 6.875], [7.46, 2.173, 11.126], [8.619, 10.044, 5.54], [2.862, 0.855, 1.332], [5.596, 2.315, 5.895], [10.633, 9.065, 6.723], [11.291, 2.202, 2.581], [8.544, 6.25, 4.14], [0.514, 9.786, 2.151], [4.286, 10.501, 2.546], [2.169, 10.001, 4.12], [4.143, 6.815, 6.462]], "Si": [[8.377, 10.649, 9.471], [2.254, 1.878, 0.223], [8.262, 6.307, 0.134], [0.611, 8.527, 1.151], [4.343, 5.717, 7.607], [6.963, 0.689, 0.159], [4.02, 4.388, 0.826], [4.893, 3.699, 5.762], [3.736, 10.349, 4.062], [3.411, 8.732, 11.066], [10.199, 2.406, 3.766], [0.484, 6.929, 3.441], [7.451, 6.607, 2.996], [8.308, 3.125, 0.699], [2.333, 3.701, 7.152], [9.696, 5.172, 4.475], [10.291, 1.141, 8.175], [7.686, 1.259, 2.814], [5.397, 6.389, 10.473], [10.241, 8.272, 10.206], [0.618, 9.763, 3.806], [7.355, 9.911, 6.596], [3.033, 6.987, 2.044], [1.856, 1.054, 8.793], [4.14, 11.332, 1.168], [10.756, 3.474, 6.484], [2.575, 9.489, 8.169], [10.141, 10.376, 5.918]]}}, "run_times": ["melt and quench on the learned potential PET-MAD-S 1.6 (with VASP's single points, to correct its pressure), 6 runs (99 atoms): 3,811 to 8,782 s each on 4 vCPUs (AMD EPYC, Intel Xeon).", "r²SCAN+rVV10 relaxation in VASP, 6 runs (99 atoms): 194 to 1,673 s each on 16 vCPUs (AMD EPYC, Intel Xeon).", "r²SCAN response to a field in VASP, 4 runs (99 atoms): 1,489 to 2,009 s each on 16 vCPUs (AMD EPYC).", "r²SCAN+rVV10 force constants in VASP, 4 runs (99 atoms): 499 to 813 s each on 16 vCPUs (AMD EPYC).", "r²SCAN+rVV10 elastic constants in VASP, 6 runs (99 atoms): 517 to 2,371 s each on 16 vCPUs (AMD EPYC, Intel Xeon).", "HSE06 levels in VASP, 4 runs (99 atoms): 112 to 212 s each on 16 vCPUs (AMD EPYC).", "r²SCAN optical spectrum in VASP, 4 runs (99 atoms): 604 to 718 s each on 16 vCPUs (AMD EPYC).", "r²SCAN response to a field in VASP (again, by damped steps, as the Born charges had missed their sum rule), 2 runs (99 atoms): 943 to 2,030 s each on 16 vCPUs (AMD EPYC, Intel Xeon)."]}